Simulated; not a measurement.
{"formula": "Fe3SnC", "space_group": "Pm-3m", "property": "optical response and colour of a metal", "method": {"name": "r²SCAN", "program": "dft", "known_error": "In our tests on 21 metals, its reflectance near 633 nm missed the measured one by 4 percentage points in the median, but by 19 to 28 in copper, TiN and AuAl₂, and in an earlier test by 38 in VN."}, "notes": ["The spectrum is that of independent particles, without local fields or spin–orbit coupling. The free electrons' damping isn't calculated, but taken as 0.1 eV. The transitions between bands are smeared by 0.1 eV, and their lifetimes, which would smooth peaks and dips, are left out.", "A reflectance is a flat surface's at normal incidence, and the colour is that of its mirror reflection in daylight. They and ε are means over polarisations. The film is free-standing and has that mean ε, and the sunlight is AM1.5G. The sphere is far smaller than the wavelength, and a value for a range is a mean over photon energy.", "These are the figures of the magnetic order that is given, and can change much with that order. The plasma energy and colour can be far off if the moments are false. Its magnetic order, with its orbitals, has less symmetry than the structure, and so adds to any difference between polarisations. Domains, or warmth, would average that part out.", "The lowest plasmon is taken as the first energy at which ε₁ rises through zero with an ε₂ under 2, or under 5 if that zero is sharp. The strongest peak of energy loss can lie far higher. Over 8 eV ε₁ often grazes zero, so the plasmon can be many eV wide, and another zero could have counted. Its energy hasn't been tested against measurement.", "The remaining notes are on the crystal's structure and ground state.", "r²SCAN puts the magnetic metals Cr, Fe and Co too low in energy beside many of their compounds, so one that has been made can seem unstable, most of all where that element is among its competing phases. r²SCAN puts grey tin, the reference for Sn, about 0.1 eV per atom too far below white tin, the metal (against the real difference in Mehl et al., arXiv:2010.07168). So a metal's formation energy can be about 0.1 eV too high for each Sn atom, as our fit to measured intermetallics also finds, with a wide scatter. That changes its energy above the hull only where elemental Sn is a competing phase.", "r²SCAN can give a metal moments that are too large, or that the real one lacks, and can choose the wrong order."], "caution": "The crystal's structure or ground state is in some doubt; see the notes after the results.", "values": {"unscreened_plasma_energy_of_free_electrons_eV": 2.07, "polarisation_of_plasmon_and_onset": "in the direction in which the crystal conducts best", "lowest_plasmon_eV": 16.38, "interband_onset_eV": null, "reflectance_percent": {"450 nm": 45, "550 nm": 45, "633 nm": 45, "650 nm": 46}, "permittivity_at_633_nm": {"ε1": 6.5, "ε2": 16}, "interband_ε2": {"0.5 eV": 73, "0.75 eV": 34, "1 eV": 23, "1.25 eV": 20, "1.5 eV": 21, "2 eV": 15, "3 eV": 16, "5 eV": 11}, "colour_CIELAB": {"L*": 73, "a*": 0, "b*": 0, "C*": 0}, "sunlight_absorbed_by_an_opaque_piece_percent": 50, "daylight_through_a_10_nm_film_percent": 28, "width_of_hyperbolic_range_eV": null, "absorption_of_a_small_sphere_in_water_um2_per_um3": {"400 to 700 nm": 12, "700 to 1350 nm": 5.7}, "mean_interband_ε2_from_800_to_2500_nm": 30}, "structure": {"cell": {"a": 3.929}, "sites": [["Fe", "3c", 0, 0.5, 0.5], ["Sn", "1a", 0, 0, 0], ["C", "1b", 0.5, 0.5, 0.5]], "relaxed_in": "r²SCAN", "starting_structure": "a calculated one from the Materials Project"}, "ground_state": {"method": "r²SCAN", "program": "dft", "energy_above_hull_meV_per_atom": 172, "magnetic_order": "antiferromagnetic"}, "notes_on_the_results": {"notes": ["The DFT code found the electrons' ground state again for the spectrum, with its own PAW datasets, at the structure that an earlier build had relaxed. The spectrum's ε₁ includes, at each photon energy, the part from the empty bands above those that are summed, and from the atoms' cores where their datasets allow that.", "The free electrons' plasma energy is 2.07 eV (2.3 at 45° from b, 2.3 at 35° from a and 1.6 at 55° from c). The plasmon is given for light polarised in the direction in which the crystal conducts best. That polarisation's ε₁ first rises through zero at 0.20 eV, but with an ε₂ of 146 that is too damped to count as a plasmon. The lowest zero that is sharp, or has little loss, is the plasmon at 16.38 eV.", "For light polarised in the direction in which the crystal conducts best, the ε₂ of the transitions between bands is already over 1 at 0.3 eV, the lowest energy that is looked at, so no onset is given. A clear window, in which it stays under 1 just above the plasmon, is looked for only where the plasmon lies under 5 eV.", "At 633 nm, depending on the polarisation, the reflectance runs from 43 to 46%, a contrast of 3 points.", "The absorption of a small sphere of it in water has no strong, clear peak between 0.5 and 5 eV, but rises to 40 μm² per μm³ by 5 eV. The sphere's plasmon needs ε₁ near −3.5 and a small ε₂.", "From 0.43 eV to 1.12 eV, ε₁ is negative for one polarisation and positive for another, and that is the widest of several such stretches. But to count as hyperbolic it has to be larger in size than ε₂ in both, and no such range is 0.05 eV wide. Within that stretch it comes nearest at 0.68 eV, where ε is −17 + 48i at 35° from c and 11 + 27i at 55° from c.", "The order of its spins splits polarisations that the structure makes alike, so its contrast between polarisations and any hyperbolic range may owe something to that order, and aren't given as values.", "The remaining notes are on the crystal's structure and ground state.", "In its magnetic order, a distortion strains the crystal by up to 2.7%, which is averaged out in the structure that is given."]}, "run_times": {"this_property": ["r²SCAN single point with independent-particle optics (10 atoms, 9×9×9 k-mesh, 72 empty bands, k·p interpolation between the k-points, spin-polarised): 46 s on 16 vCPUs (Intel Xeon)."]}}